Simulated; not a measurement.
{"formula": "HfSe2", "space_group": "P-3m1", "property": "core-level shift in X-ray photoemission", "of": {"line": "Hf 4f", "reference": "hafnium, in space group 194"}, "method": {"name": "r²SCAN without spin–orbit coupling, with a core electron taken out of one atom in a supercell of 54 atoms, and the valence electrons relaxed (ΔSCF). Our own script subtracts the reference crystal's result", "program": "VASP 6.6.1, with our DFT code and pydefect 0.10.1 for a charged supercell's images", "known_error": "In our tests on 31 lines of mostly covalent crystals with a gap and no oxygen or halogen, it missed the measured shifts by 0.3 eV on average, usually too high, and by about 0.9 in diamond, AlN and ZnS, while in ionic oxides most shifts were about 1 eV too high."}, "notes": ["The hole leaves the supercell charged. The screening part includes a correction of +0.19 eV for its periodic images, with the electrons' permittivity of 5.9 to 11.3 that our DFT code gives in r²SCAN.", "Counted from the valence band's top, as the known error's measurements of such crystals are too, a shift tells as much of that top as of the atom's charge. Counted from the Fermi level, as most spectra are, the line would lie higher by up to that top's real distance from the conduction band. The top is r²SCAN's, whose error differs between kinds of state, so a small shift between two crystals with unlike tops may be the functional's.", "A positive shift is a higher binding energy than the reference's. The initial-state part is from the level's depth in the ground state, and the screening part is positive where the hole is screened less well than in the reference. Satellites, vibrations and surfaces are left out.", "The level's depth is from the crystal's own cell, and the screening part from two runs of the supercell with the same settings, with the hole and without. There the hole's atom is a species of its own, and the others may have softer PAW files.", "The reference was calculated at its measured structure.", "The remaining notes are on the crystal's structure and ground state.", "With spin–orbit coupling a gap in r²SCAN+rVV10 is usually too narrow, so it needn't be nearer the real one than the gap without."], "caution": "The crystal's structure or ground state is in some doubt; see the notes after the results.", "structure": {"cell": {"a": 3.752, "c": 6.207}, "sites": [["Hf", "1a", 0, 0, 0], ["Se", "2d", "1/3", "2/3", 0.2511]], "relaxed_in": "r²SCAN+rVV10", "starting_structure": "a calculated one from the Materials Project"}, "values": {"binding_energy_from_the_valence_band_top_eV": 15.7, "binding_energy_shift_eV": 1.5, "initial_state_part_eV": 0.74, "screening_part_eV": 0.77, "counted_from": "the valence band's top", "reference_counted_from": "the Fermi level"}, "ground_state": {"method": "r²SCAN+rVV10", "program": "our DFT code", "energy_above_hull_meV_per_atom": 0, "magnetic_order": "none"}, "notes_on_the_results": {"notes": ["The remaining notes are on the crystal's structure and ground state.", "At its size, the gap in r²SCAN+rVV10 is typically 20 to 40% too narrow, by our tests, and can be under half the real one."]}, "run_times": {"this_property": ["Our DFT code, r²SCAN DFPT permittivity and Born charges with their ground state (3 atoms, 450 k-points, 1,944-point k-mesh for the density and further k-points of its own for the field's response): 70 s on 4 vCPUs (AMD EPYC).", "pydefect, image-charge correction: 2 s on 4 vCPUs (Intel Xeon).", "Its runs, timed or not, include those on its reference."]}}